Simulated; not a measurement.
{"formula": "Cd3SeS2", "space_group": "Fdd2", "property": "point defect", "of": {"defect": "Li on Cd's site", "site": ["Cd", "16b", 0.0073, 0.4174, 0.5066]}, "method": {"name": "HSE06 supercell at one k-point, with the atoms held where r²SCAN+rVV10 left them after a search in PBEsol, and corrected for its size", "program": "VASP 6.6.1, with our DFT code for the band gap and the permittivities, and pydefect 0.10.1 for the correction", "known_error": "Only two deep acceptors' levels were checked, which were 0.06 and 0.13 eV deeper than measured; it binds localised holes less deeply than our study in r²SCAN, by up to 2 eV in the widest gaps."}, "notes": ["This Li has no valence electron left to give once the defect's charge is −1, so at +1 the further holes are on the host's atoms. Only the nearest neighbours are listed, so longer bonds may be left out.", "The remaining notes are on the crystal's structure and ground state.", "The gap in r²SCAN+rVV10 is typically 20 to 30% too narrow, by our tests."], "caution": "Some of these results are doubtful; see the notes after them.", "values": {"host_band_gap_eV": 1.89, "stable_charges": [1, -1], "further_charges_may_be_stable": true, "transition_levels": [{"charges": "+1/-1", "above_valence_band_eV": 0.23, "below_conduction_band_eV": 1.66}]}, "structure": {"cell": {"a": 8.391, "b": 25.18, "c": 11.857}, "sites": [["Cd", "16b", 0.0003, 0.2462, 0], ["Cd", "16b", 0.007, 0.0815, 0.5045], ["Cd", "16b", 0.0073, 0.4174, 0.5066], ["Se", "16b", 0.0007, 0.3317, 0.1283], ["S", "8a", 0, 0, 0.1292], ["S", "8a", 0, 0, 0.6293], ["S", "16b", 0.0004, 0.1656, 0.1284]], "relaxed_in": "r²SCAN+rVV10", "starting_structure": "a calculated one from the Alexandria database"}, "ground_state": {"method": "r²SCAN+rVV10", "program": "our DFT code", "energy_above_hull_meV_per_atom": 5, "magnetic_order": "none"}, "notes_on_the_results": {"notes": ["Charges from +1 to −1 were calculated, in a supercell of 72 atoms whose images lie 11.9 Å apart. There, at one mean-value k-point, away from Γ, VASP relaxed twelve defect structures with PBEsol, and then, with r²SCAN+rVV10, the best at each charge that the defect held. A relaxation stops, often at its first step in the second functional, once it is predicted to gain under 4 meV more in the first or 8 meV in the second, and that gain is counted. One that runs out of steps may have up to 50 meV left. The size correction (after Kumagai and Oba) uses a static permittivity of 9.3. Of three sites it is on the one that is lowest at a charge of −1, by 0.00 and 0.03 eV in PBEsol. Its other charges were started only there, and on another site its levels may differ.", "VASP then ran HSE06 on three of the defect's structures and on the perfect cell, with the atoms held. Those are the states that were stable in r²SCAN or might become so, and the hybrid hasn't tested any other charge. The valence-band top is the perfect cell's highest level, moved by r²SCAN's step from its k-point to the true top, and the gap of 1.9 eV is HSE06's by our DFT code.", "As the Fermi level rises through the gap, the defect's charge goes from +1 to −1. (+1/−1) lies 0.23 eV above the valence-band top and 1.66 eV below the conduction-band bottom. It takes more than one electron at once (negative U), and there the charge 0 lies 0.15 eV higher by a hydrogen-like estimate.", "Counting from the valence-band top, the study from r²SCAN+rVV10's energies, in the same gap, has (0/−1) at 0.28 eV. That study's energy at a charge of 0 isn't plain r²SCAN's, whose self-interaction tends to spread a carrier. The trapped hole's energy is taken from its orbital, as calculated in the same structure without that carrier.", "At a charge of −1, it has 3 S at 2.45 Å and 1 Se at 2.55 Å, where Cd had 3 S at 2.54 Å and 1 Se at 2.64 Å. At a charge of +1, it has 3 S at 2.31 to 2.43 Å and 1 Se at 2.42 Å, where Cd had 3 S at 2.54 Å and 1 Se at 2.64 Å, and lies 0.4 Å off the site, and 2 S atoms have moved 1.1 Å off their sites, and two S have formed a bond of 2.12 Å.", "No starting structure put a second hole into the first one's distortion, so a state with two may lie lower than any here, which would deepen its level or add one.", "A charge of 0 came out stable in r²SCAN, and here its energy is only an estimate, so the level that skips it may be false."]}, "run_times": {"this_property": ["Our DFT code, r²SCAN single point (24 atoms, 25 k-points): 76 s on 4 vCPUs (AMD EPYC).", "Our DFT code, r²SCAN single point (24 atoms, 75 k-points): 25 s on 16 vCPUs (AMD EPYC).", "Our DFT code, r²SCAN single point with band energies (24 atoms, 25 k-points, bands at 33 k-points): 31 s on 16 vCPUs (AMD EPYC).", "Our DFT code, r²SCAN single point with band energies (24 atoms, 25 k-points, bands at 4 k-points): 43 s on 4 vCPUs (AMD EPYC).", "Our DFT code, HSE06 single point (24 atoms, 32 k-points): 5.1 min on 32 vCPUs (AMD EPYC).", "Our DFT code, r²SCAN single point with band energies (24 atoms, 32 k-points, bands at 4 k-points): 32 s on 4 vCPUs (AMD EPYC).", "Our DFT code, r²SCAN DFPT Γ-point phonons, permittivity and Born charges with their ground state (24 atoms, 48 k-points, 160-point k-mesh for the density and further k-points of its own for the field's response): 8.0 min on 16 vCPUs (AMD EPYC).", "pydefect, finite-size charge corrections, 17 runs: 2 to 4 s each on 4 vCPUs, summing to 40 s.", "Its runs, timed or not, include those on the perfect crystal, and the semilocal search for the defect's structures."]}}